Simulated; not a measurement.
{"subject": "MgZnO₂ with In on 6.25% of the Mg sites (1.3×10²¹ cm⁻³)", "series": ["Dopants on 6.25% of the Mg sites of MgZnO₂ (1.3×10²¹ cm⁻³)", "In on Mg in MgZnO₂"], "host": {"name": "MgZnO₂", "space_group": "Pmc2_1", "conventional_vectors_ang": {"a": [-3.265, 0.0, 0.0], "b": [0.0, 5.614, 0.0], "c": [0.0, 0.0, -5.153]}, "about": "Its lattice was relaxed beforehand in our DFT code, with r²SCAN. It's an ordered model of an alloy whose real crystals are usually disordered.", "conduction_edge_at": "Γ", "valence_edge_at": "Γ"}, "cell": {"about": "One neutral dopant in a periodic cell with the undoped lattice, so the dopants form an ordered array, all of them substitutional, with no pairs, clusters or compensating defects. It doesn't show whether so much can be dissolved, or how much of it would be active in a real sample. In particular, one neutral dopant can't form a negative DX centre by taking another's electron.", "formula": "Mg15Zn16O32In", "nearest_dopants_apart_ang": 10.0, "vectors_ang": [[6.529, 5.614, 5.153], [-6.529, -5.614, 5.153], [6.529, -5.614, -5.153]]}, "structure": {"method": "r²SCAN in VASP 6.6.1 (our patched build), on a k-mesh of 3×3×3, through Γ, with our own optimiser. PBEsol first relaxed 6 starts with no symmetry in a cell of 64 atoms: the dopant on its site, with its neighbours moved out or in, with a bond broken in either of two ways, and shaken. r²SCAN then relaxed the lowest few there, each with the symmetry that it nearly had, and the best once more with no symmetry and a bond stretched. A form with less symmetry is taken only if it's lower by about 0.03 eV. In r²SCAN, a dopant whose valence differs from the replaced atom's began with a moment, and unless one is given lost it, or was lower without it. A hybrid's own relaxation, which wasn't run, might trap a carrier that this leaves free.", "site": "Mg site, beside 4 O", "point_group": "m", "keeps_the_site's_symmetry": true, "dopant's_move_ang": 0.01, "bonds_ang": ["O 2.074", "O 2.074", "O 2.083", "O 2.100"], "the_replaced_atom's_bonds_ang": ["O 1.957", "O 1.957", "O 1.967", "O 1.973"], "atoms_near_the_dopant_ang": ["In 0.000 0.000 0.000", "O 1.724 0.971 0.624", "O -1.723 0.971 0.624", "O 0.000 -1.978 0.654", "O 0.000 -0.044 -2.099", "O 0.000 -0.031 3.146", "Zn 1.659 0.938 2.642", "Zn -1.659 0.938 2.642", "Zn -1.676 0.944 -2.631", "Zn 1.676 0.944 -2.631", "Mg 0.000 -1.937 2.639", "Mg 0.000 -1.951 -2.646", "Zn 1.650 2.860 -0.018", "Zn -1.650 2.860 -0.018", "Mg 3.310 0.003 -0.013", "Mg -3.310 0.003 -0.013", "Zn 1.673 -2.861 -0.017", "Zn -1.673 -2.861 -0.017", "O 0.000 3.749 0.597", "O 3.260 -1.858 0.596", "O -3.260 -1.858 0.596", "O -3.258 -0.032 -1.976", "O 3.258 -0.032 -1.976", "O -1.633 2.804 -2.001", "O 1.633 2.804 -2.001", "O -1.626 -2.814 -1.999", "O 1.626 -2.814 -1.999"]}, "lattice_strain": {"method": "r²SCAN in VASP 6.6.1 (our patched build): the doped cell's stress, less the undoped cell's and corrected for the plane waves' cutoff and the forces left on its atoms, over the host's stiffness. This is the strain that would free the cell, to first order, averaged over the dopant's orientations. It includes the free carriers' own effect. The bands below are at the undoped lattice, and the gap's further change is the undoped host's under this strain, in r²SCAN.", "known_error": "Against measured lattices, for 17 dopants in Si, Ge, diamond, GaAs, GaSb and two oxides, the median error in the strain over the dopants' density was 0.25 Å³, or 9%, with every sign right, which passed our check. In those oxides, Nb's in SrTiO₃ was 1% too large, and Sn's in In₂O₃ 37% too small. It has no layered host.", "mean_linear_strain_percent": 0.481, "by_axis_percent": {"along a": 0.441, "along b": 0.409, "along c": 0.592}, "linear_strain_over_the_dopants'_density_ang3": 3.63, "gap's_further_change_eV": -0.047}, "bands": {"method": "Each method is a self-consistent run in VASP 6.6.1 (our patched build) on the structure above, with a Gaussian smearing of 0.08 eV and no spin–orbit coupling. Our own script unfolds its orbitals by projecting them on the host's Bloch states. A doped cell's band edge is where most of the weight of the host's edge state has gone, so the dopant's own states may lie in the gap beyond it. Where the dopant splits degenerate states, an edge or valley is the mean of those that fold onto one k-point of the cell. Changes are from the same cell with no dopant, and an edge's own shift is against the mean potential at the cores of the host's atoms beyond the dopant's neighbours. A share on an atom is that of the weight within all the atoms' spheres. Carriers count as free where over half of their orbital (or 35%, if that gives a whole number of them) lies on the host's few states nearest the edge, or nearly all on its nearest dozen, and the edge itself holds some. Two filled orbitals that share one such state evenly count as one. The plane waves reach 430 eV, with the PAW files In_d_GW, Mg_GW, O_GW and Zn_GW. The undoped host's Fermi surface for that many carriers comes from fine k-meshes of its primitive cell, in the same method, at 0 K, and gives the rigid bands' values. The unfolded band's shift and slope at one pair of k-points then give the values with the dopant, and those with the same carriers in a uniform background in its place. Those points lie away from the array's Bragg planes, on HSE06's surface for the nearest of 0.5, 1, 2 or 3 carriers in the cell. An ordered array also slows an orbital just by mixing in the host's states that it folds nearby, as a random alloy wouldn't. So the slope is divided by that which the same mixture of up to 14 of the nearest would have in the rigid bands. The Fermi level and the edges keep the array's repulsion between those states, except among nearly level ones, whose mean is taken. The optical mass is ne²/ε₀ωp², with ωp unscreened, so a measured plasma edge lies lower by about √ε∞. It has no enhancement by phonons. None of these functionals has the carriers' dynamical screening, which narrows a real doped crystal's gap, and only the hybrid has part of their exchange. The absorption edge is the lowest vertical transition that the carriers don't block, whether or not it's allowed, with no excitons or band tails. The band that holds no carriers is taken to shift as its edge does. The array folds host states near the conduction edge onto each other, and the dopant's self-consistent potential mixes them. The scattering potential is the root-mean-square matrix element between those that first become nearly level, about 1.26 eV from the edge and 0.74 Å⁻¹ apart, times the cell's volume. Where a second band is nearly level at the same wavevector, the mean includes the element with it too, which may be zero by symmetry. In the Born approximation the rate of scattering between them goes as its square. It isn't a mobility, and says nothing of scattering between other states. It's left out where the dopant mixes them strongly with further levels.", "known_error": "The masses missed our check against measured plasma energies: for 10 pairs of host and dopant, HSE06's median error was 32%, and the meta-GGAs' 19 to 34%. In HSE06, Mo in In₂O₃ got no mass, and counts as a miss. P in Ge was within 1%, Sn in In₂O₃ about 10% too light, C in GaAs 45% too heavy, and Nb in SrTiO₃ 65% too light. Two labs' masses for Al in ZnO themselves differ by a factor of 1.8. The rise of the absorption edge, or of the Fermi level over the valence edge, missed our check: for 10 donors in oxides and GaN, HSE06's was always above the measured one, by a median of 0.24 eV, or 82%, and the meta-GGAs' by 0.23 to 0.29 eV. It had the right order in 39 of the 41 pairs of one lab's samples that differ by over 0.05 eV. The gap's narrowing by carriers missed our check: for Si in β-Ga₂O₃ and Zn in GaAs, HSE06 gave only about 12% of that inferred from measurements, and the meta-GGAs about 5%. In our tests on F in ZnO and Al in Si, a cutoff of 620 eV with finer grids moved the meta-GGAs' change of gap, Fermi level and mass by at most 1%. For Al in 54 atoms of Si, a finer k-mesh moved HSE06's by 3%, 1% and under 1%. The array's shape matters. For 147 dopants in two shapes of cell, scaled to one concentration, r²SCAN's change of gap differed by a median of 0.012 eV (28% of it), and for one in ten by over 0.04 eV, or more than its own size. Between two shapes of cell, for 120 donors and acceptors in r²SCAN, the dopant's effect on the Fermi level differed by a median of 0.006 eV (2% of its depth), and for one in ten by over 0.04 eV (9%). Its effect on the mass differed by under 4% of the mass for nine in ten.", "HSE06, a screened hybrid": {"k_mesh": "2×2×2, shifted off Γ", "spin": "It was run without spin.", "outcome": "Each dopant gives 1 free electron to the host's conduction band, or 1.3×10²¹ cm⁻³.", "undoped_gap_eV": 3.844, "gap_change_eV": -0.395, "conduction_edge": {"shift_eV": -0.44, "weight_kept_percent": 93, "on_the_dopant_percent": 11.0}, "valence_edge": {"shift_eV": -0.045, "weight_kept_percent": 98, "on_the_dopant_percent": 0.3}, "free_electrons": {"with_the_dopant": {"fermi_level_above_the_conduction_edge_eV": 1.001, "fermi_level_above_the_valence_edge_eV": 4.449, "absorption_edge's_rise_eV": 0.619, "optical_mass_in_electron_masses": 0.509, "unscreened_plasma_energy_eV": 1.89}, "undoped_in_a_uniform_background": {"gap_change_eV": -0.164, "fermi_level_above_the_conduction_edge_eV": 1.144, "absorption_edge's_rise_eV": 0.993, "optical_mass_in_electron_masses": 0.473, "unscreened_plasma_energy_eV": 1.96}, "undoped_with_rigid_bands": {"fermi_level_above_the_conduction_edge_eV": 1.103, "absorption_edge's_rise_eV": 1.116, "optical_mass_in_electron_masses": 0.488, "optical_mass_by_axis": {"along a": 0.479, "along b": 0.496, "along c": 0.488}, "unscreened_plasma_energy_eV": 1.93, "states_at_the_fermi_level_per_eV_cm3": 2.2e+21}}, "band_at_the_fermi_surface": {"slope_over_the_undoped_band's": 0.96, "with_only_the_seven_nearest_put_down_to_the_array": 0.95, "with_the_array's_own_slowing": 0.75, "weight_kept_percent": 73, "on_the_dopant_percent": 19.0, "mostly_in_its_shell": "s", "on_the_replaced_atom_when_undoped_percent": 0.6}, "scattering_potential_for_electrons_eV_ang3": 220.0, "notes": ["The dopant's effect on the Fermi level's depth is uncertain, as another method's note shows."]}, "r²SCAN, a meta-GGA": {"k_mesh": "3×3×3, through Γ", "spin": "It was run without spin.", "outcome": "Each dopant gives 1 free electron to the host's conduction band, or 1.3×10²¹ cm⁻³.", "undoped_gap_eV": 2.658, "gap_change_eV": -0.258, "conduction_edge": {"shift_eV": -0.296, "weight_kept_percent": 94, "on_the_dopant_percent": 12.0}, "valence_edge": {"shift_eV": -0.037, "weight_kept_percent": 97, "on_the_dopant_percent": 0.2}, "free_electrons": {"with_the_dopant": {"fermi_level_above_the_conduction_edge_eV": 0.976, "fermi_level_above_the_valence_edge_eV": 3.376, "absorption_edge's_rise_eV": 0.728, "optical_mass_in_electron_masses": 0.547, "unscreened_plasma_energy_eV": 1.83}, "undoped_in_a_uniform_background": {"gap_change_eV": -0.03, "fermi_level_above_the_conduction_edge_eV": 1.101, "absorption_edge's_rise_eV": 1.082, "optical_mass_in_electron_masses": 0.504, "unscreened_plasma_energy_eV": 1.9}, "undoped_with_rigid_bands": {"fermi_level_above_the_conduction_edge_eV": 1.096, "absorption_edge's_rise_eV": 1.106, "optical_mass_in_electron_masses": 0.505, "optical_mass_by_axis": {"along a": 0.496, "along b": 0.516, "along c": 0.505}, "unscreened_plasma_energy_eV": 1.9, "states_at_the_fermi_level_per_eV_cm3": 2.3e+21}, "rigid_bands'_change_with_spin_orbit_coupling": {"fermi_level's_depth_eV": 0.0, "optical_mass_percent": 0}}, "band_at_the_fermi_surface": {"slope_over_the_undoped_band's": 0.92, "with_only_the_seven_nearest_put_down_to_the_array": 0.91, "with_the_array's_own_slowing": 0.74, "weight_kept_percent": 73, "on_the_dopant_percent": 20.0, "mostly_in_its_shell": "s", "on_the_replaced_atom_when_undoped_percent": 0.6}, "scattering_potential_for_electrons_eV_ang3": 190.0, "notes": ["The dopant's effect on the Fermi level's depth is uncertain, as another method's note shows."]}, "TASK, a meta-GGA made for band gaps": {"k_mesh": "3×3×3, through Γ", "spin": "It was run without spin.", "outcome": "Each dopant gives 1 free electron to the host's conduction band, or 1.3×10²¹ cm⁻³.", "undoped_gap_eV": 3.779, "gap_change_eV": -0.401, "conduction_edge": {"shift_eV": -0.43, "weight_kept_percent": 90, "on_the_dopant_percent": 13.0, "split_between": [{"shift_eV": -0.43, "weight_percent": 90}, {"shift_eV": 1.784, "weight_percent": 9}]}, "valence_edge": {"shift_eV": -0.029, "weight_kept_percent": 98, "on_the_dopant_percent": 0.2}, "free_electrons": {"with_the_dopant": {"fermi_level_above_the_conduction_edge_eV": 0.832, "fermi_level_above_the_valence_edge_eV": 4.209, "absorption_edge's_rise_eV": 0.439, "optical_mass_in_electron_masses": 0.577, "unscreened_plasma_energy_eV": 1.78}, "undoped_in_a_uniform_background": {"gap_change_eV": -0.095, "fermi_level_above_the_conduction_edge_eV": 1.032, "absorption_edge's_rise_eV": 0.945, "optical_mass_in_electron_masses": 0.511, "unscreened_plasma_energy_eV": 1.89}, "undoped_with_rigid_bands": {"fermi_level_above_the_conduction_edge_eV": 1.021, "absorption_edge's_rise_eV": 1.029, "optical_mass_in_electron_masses": 0.515, "optical_mass_by_axis": {"along a": 0.502, "along b": 0.531, "along c": 0.513}, "unscreened_plasma_energy_eV": 1.88, "states_at_the_fermi_level_per_eV_cm3": 2.3e+21}}, "band_at_the_fermi_surface": {"slope_over_the_undoped_band's": 0.89, "with_only_the_seven_nearest_put_down_to_the_array": 0.88, "with_the_array's_own_slowing": 0.61, "weight_kept_percent": 62, "on_the_dopant_percent": 22.0, "mostly_in_its_shell": "s", "on_the_replaced_atom_when_undoped_percent": 0.5}, "notes": ["The dopant's effect on the Fermi level's depth is uncertain. Against the uniform background it's -0.20 eV by the sampled k-points, but -0.17 eV by the two cells' own k-meshes, of a depth of 0.83 eV.", "The mass with the dopant is rough, and may change much with the cell, since the band keeps only 62% of its weight at the sampled k-points."]}, "LAK, a meta-GGA made for gaps and bonding": {"k_mesh": "3×3×3, through Γ", "spin": "It was run without spin.", "outcome": "Each dopant gives 1 free electron to the host's conduction band, or 1.3×10²¹ cm⁻³.", "undoped_gap_eV": 2.852, "gap_change_eV": -0.244, "conduction_edge": {"shift_eV": -0.282, "weight_kept_percent": 94, "on_the_dopant_percent": 12.0}, "valence_edge": {"shift_eV": -0.038, "weight_kept_percent": 97, "on_the_dopant_percent": 0.2}, "free_electrons": {"with_the_dopant": {"fermi_level_above_the_conduction_edge_eV": 0.964, "fermi_level_above_the_valence_edge_eV": 3.571, "absorption_edge's_rise_eV": 0.727, "optical_mass_in_electron_masses": 0.544, "unscreened_plasma_energy_eV": 1.83}, "undoped_in_a_uniform_background": {"gap_change_eV": -0.011, "fermi_level_above_the_conduction_edge_eV": 1.086, "absorption_edge's_rise_eV": 1.083, "optical_mass_in_electron_masses": 0.504, "unscreened_plasma_energy_eV": 1.9}, "undoped_with_rigid_bands": {"fermi_level_above_the_conduction_edge_eV": 1.084, "absorption_edge's_rise_eV": 1.092, "optical_mass_in_electron_masses": 0.505, "optical_mass_by_axis": {"along a": 0.496, "along b": 0.513, "along c": 0.505}, "unscreened_plasma_energy_eV": 1.9, "states_at_the_fermi_level_per_eV_cm3": 2.3e+21}}, "band_at_the_fermi_surface": {"slope_over_the_undoped_band's": 0.93, "with_only_the_seven_nearest_put_down_to_the_array": 0.92, "with_the_array's_own_slowing": 0.74, "weight_kept_percent": 74, "on_the_dopant_percent": 20.0, "mostly_in_its_shell": "s", "on_the_replaced_atom_when_undoped_percent": 0.6}, "scattering_potential_for_electrons_eV_ang3": 190.0, "notes": ["The dopant's effect on the Fermi level's depth is uncertain, as another method's note shows."]}, "agreement": "The methods agree on the number of free carriers. At the undoped lattice the gap narrows in HSE06, r²SCAN, TASK and LAK. Against the rigid bands', the optical mass changes by no more than 8% in HSE06 and LAK, and rises in r²SCAN and TASK. That difference may be due to the correction for the array, rather than to the functionals."}, "run_times": ["PBEsol relaxation of a doped cell in VASP, 6 runs (64 atoms): 209 to 398 s each on 8 vCPUs (AMD EPYC).", "r²SCAN relaxation of a doped cell in VASP, 2 runs (64 atoms): 1,413 to 2,429 s each on 32 vCPUs (AMD EPYC).", "r²SCAN bands of the doped cell in VASP (64 atoms): 421 s on 32 vCPUs (AMD EPYC).", "r²SCAN bands of the undoped cell in VASP (64 atoms): 362 s on 32 vCPUs (Intel Xeon).", "r²SCAN bands of the undoped cell with carriers in a uniform background in VASP (64 atoms): 513 s on 32 vCPUs (Intel Xeon).", "TASK bands of the doped cell in VASP (64 atoms): 742 s on 32 vCPUs (AMD EPYC).", "TASK bands of the undoped cell in VASP (64 atoms): 498 s on 32 vCPUs (AMD EPYC).", "TASK bands of the undoped cell with carriers in a uniform background in VASP (64 atoms): 613 s on 32 vCPUs (AMD EPYC).", "LAK bands of the doped cell in VASP (64 atoms): 575 s on 32 vCPUs (AMD EPYC).", "LAK bands of the undoped cell in VASP (64 atoms): 369 s on 32 vCPUs (AMD EPYC).", "LAK bands of the undoped cell with carriers in a uniform background in VASP (64 atoms): 473 s on 32 vCPUs (AMD EPYC).", "HSE06 bands of the doped cell in VASP (64 atoms): 3,591 s on 32 vCPUs (Intel Xeon).", "HSE06 bands of the undoped cell in VASP (64 atoms): 3,772 s on 32 vCPUs (Intel Xeon).", "HSE06 bands of the undoped cell with carriers in a uniform background in VASP (64 atoms): 2,348 s on 32 vCPUs (AMD EPYC).", "r²SCAN stress of the doped cell in VASP (64 atoms): 1,285 s on 16 vCPUs (AMD EPYC).", "r²SCAN stress of the undoped cell in VASP (64 atoms): 757 s on 16 vCPUs (AMD EPYC)."]}